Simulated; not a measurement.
{"series": "Exchange of hydroxide, oxide or water for C₆H₆O₂, to give Sb(III) with 1 × catecholate, at a net charge of q", "what_changes": "the net charge q, by protons", "about": "These values are gathered from the members' own records, and the series may have further members that aren't given here. A pair of members is compared in the methods that have both. The methods disagree on it if two put it in opposite orders, each by more than any stated margin, and it's otherwise too close to tell if one is within that margin. Signs are counted likewise. A percentage is null where the mean size is within the margin. Agreement between methods doesn't show that they're right.", "quantities": [{"quantity": "log₁₀ K of exchange, with 12 outer waters", "methods_and_checks": ["Single points in def2-TZVPD and SMD water, with any CCSD(T) in a local approximation (DLPNO) and near its basis limit, on B3LYP-D4's structures and vibrations of the lowest forms that a learned potential proposed, at 25 °C. Any CCSD(T) has ωB97M-V's outer waters. All methods share their arrangements, which scatter by about 6 kJ/mol a solute, so small differences between members may be chance. We found too few measured constants of this sort to check it. As a rough guide, this is the check of our binding constants. Against 553 binding constants that were measured, or follow from measured constants, ωB97M-V's values with 12 outer waters were 2.5 powers of ten off on average (50% of their mean size), with a mean error of +1.8."], "members": [{"member": "q = 0", "note": "[Sb(OH)₃] + C₆H₆O₂ ⇌ [Sb(C₆H₄O₂)(OH)(H₂O)] + H₂O.", "ωB97M-V": 2.8, "PBE0-D3(BJ)": 2.4, "r²SCAN-D4": 2.2, "CCSD(T)": 2.8}, {"member": "q = −1", "note": "[Sb(OH)₄]⁻ + C₆H₆O₂ ⇌ [Sb(C₆H₄O₂)(OH)₂]⁻ + 2 H₂O.", "ωB97M-V": 8.8, "PBE0-D3(BJ)": 9.9, "r²SCAN-D4": 8.9, "CCSD(T)": 10.0}], "agreement": {"margin": 0.5, "all methods": {"on_each_member's_sign": {"agree": 2, "disagree": 0}, "on_each_pair's_order": {"agree": 1, "disagree": 0}}, "PBE0-D3(BJ) against ωB97M-V": {"on_each_member's_sign": {"agree": 2, "disagree": 0}, "on_each_pair's_order": {"agree": 1, "disagree": 0}, "mean_difference": 0.35, "mean_absolute_difference_as_percent_of_the_mean_size": 12.9, "mean_absolute_difference_in_changes_between_members_as_percent_of_their_mean_size": 25.0}, "r²SCAN-D4 against ωB97M-V": {"on_each_member's_sign": {"agree": 2, "disagree": 0}, "on_each_pair's_order": {"agree": 1, "disagree": 0}, "mean_difference": -0.25, "mean_absolute_difference_as_percent_of_the_mean_size": 6.0, "mean_absolute_difference_in_changes_between_members_as_percent_of_their_mean_size": 11.7}, "CCSD(T) against ωB97M-V": {"on_each_member's_sign": {"agree": 2, "disagree": 0}, "on_each_pair's_order": {"agree": 1, "disagree": 0}, "mean_difference": 0.6, "mean_absolute_difference_as_percent_of_the_mean_size": 10.3, "mean_absolute_difference_in_changes_between_members_as_percent_of_their_mean_size": 20.0}}}, {"quantity": "log₁₀ K of exchange, with no outer waters", "methods_and_checks": ["Single points in def2-TZVPD and SMD water, with any CCSD(T) in a local approximation (DLPNO) and near its basis limit, on B3LYP-D4's structures and vibrations of the lowest forms that a learned potential proposed, at 25 °C. Each species' form was chosen by ωB97M-V, allowing for outer waters, and so needn't be its lowest without them, or in another method. We found too few measured constants of this sort to check it. As a rough guide, this is the check of our binding constants. Against 553 binding constants that were measured, or follow from measured constants, ωB97M-V's values with no outer waters were 9.3 powers of ten off on average (185% of their mean size), with a mean error of +9.3."], "members": [{"member": "q = 0", "note": "[Sb(OH)₃] + C₆H₆O₂ ⇌ [Sb(C₆H₄O₂)(OH)(H₂O)] + H₂O.", "ωB97M-V": 1.2, "PBE0-D3(BJ)": 1.4, "r²SCAN-D4": 1.6, "LC-ωPBE-D3(BJ)": 1.2, "CCSD(T)": 1.2}, {"member": "q = −1", "note": "[Sb(OH)₄]⁻ + C₆H₆O₂ ⇌ [Sb(C₆H₄O₂)(OH)₂]⁻ + 2 H₂O.", "ωB97M-V": 9.6, "PBE0-D3(BJ)": 10.4, "r²SCAN-D4": 10.2, "LC-ωPBE-D3(BJ)": 10.3, "CCSD(T)": 10.9}], "agreement": {"margin": 0.5, "all methods": {"on_each_member's_sign": {"agree": 2, "disagree": 0}, "on_each_pair's_order": {"agree": 1, "disagree": 0}}, "PBE0-D3(BJ) against ωB97M-V": {"on_each_member's_sign": {"agree": 2, "disagree": 0}, "on_each_pair's_order": {"agree": 1, "disagree": 0}, "mean_difference": 0.5, "mean_absolute_difference_as_percent_of_the_mean_size": 9.3, "mean_absolute_difference_in_changes_between_members_as_percent_of_their_mean_size": 7.1}, "r²SCAN-D4 against ωB97M-V": {"on_each_member's_sign": {"agree": 2, "disagree": 0}, "on_each_pair's_order": {"agree": 1, "disagree": 0}, "mean_difference": 0.5, "mean_absolute_difference_as_percent_of_the_mean_size": 9.3, "mean_absolute_difference_in_changes_between_members_as_percent_of_their_mean_size": 2.4}, "LC-ωPBE-D3(BJ) against ωB97M-V": {"on_each_member's_sign": {"agree": 2, "disagree": 0}, "on_each_pair's_order": {"agree": 1, "disagree": 0}, "mean_difference": 0.35, "mean_absolute_difference_as_percent_of_the_mean_size": 6.5, "mean_absolute_difference_in_changes_between_members_as_percent_of_their_mean_size": 8.3}, "CCSD(T) against ωB97M-V": {"on_each_member's_sign": {"agree": 2, "disagree": 0}, "on_each_pair's_order": {"agree": 1, "disagree": 0}, "mean_difference": 0.65, "mean_absolute_difference_as_percent_of_the_mean_size": 12.0, "mean_absolute_difference_in_changes_between_members_as_percent_of_their_mean_size": 15.5}}}, {"quantity": "the product's shortest bond from the centre to that ligand, in Å", "methods_and_checks": ["B3LYP-D4 in C-PCM water, with no outer waters. Each species' form was chosen by ωB97M-V, allowing for outer waters, and so needn't be its lowest without them, or in another method."], "members": [{"member": "q = 0", "note": "In [Sb(C₆H₄O₂)(OH)(H₂O)].", "B3LYP-D4": 2.059}, {"member": "q = −1", "note": "In [Sb(C₆H₄O₂)(OH)₂]⁻.", "B3LYP-D4": 2.083}]}]}